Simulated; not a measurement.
{"series": "Monolayers with Ir as an adatom", "what_changes": "the host", "about": "These values are gathered from the members' own records, and the series may have further members that aren't given here. A pair of members is compared in the methods that have both. The methods disagree on it if two put it in opposite orders, each by more than any stated margin, and it's otherwise too close to tell if one is within that margin. Signs are counted likewise. A percentage is null where the mean size is within the margin. Agreement between methods doesn't show that they're right.", "quantities": [{"quantity": "the neutral defect's formation energy, with every element from its own phase, in eV", "methods_and_checks": ["Plane-wave DFT, of single defects or pairs in free-standing monolayers, in cells of 72 to 252 sites at Γ, with no spin–orbit coupling. Each charge's lowest shape and spin was searched for, and charged cells are corrected to a lone defect. HSE06, r²SCAN+rVV10 and rev-vdW-DF2 are relaxed on their own lattices. The screened hybrid, whose exact exchange follows the sheet's screening, is a single point on HSE06's structure. X_Y is X on a site of Y, v a vacancy, ad an adatom and i an interstitial. The levels missed their lab check, by about 15% of the gap against 12 that were measured on substrates, and ordered those no better than chance. HSE06's type of doping was right in 24 of 26 cases. No formation energy was checked against a measurement."], "members": [{"member": "Ir_ad in MoS₂", "note": "Its reservoir is a metal that HSE06 suits poorly.", "HSE06": 4.05, "r²SCAN+rVV10": 4.37, "rev-vdW-DF2": 4.25}, {"member": "Ir_ad in WS₂", "note": "Its reservoir is a metal that HSE06 suits poorly.", "HSE06": 4.38, "r²SCAN+rVV10": 4.76, "rev-vdW-DF2": 4.61}, {"member": "Ir_ad in WSe₂", "note": "Its reservoir is a metal that HSE06 suits poorly. At the charge 0 the same atoms were 0.6 eV lower as another defect, in HSE06, which isn't counted.", "HSE06": 4.59, "r²SCAN+rVV10": 5.02, "rev-vdW-DF2": 4.85}, {"member": "Ir_ad in MoSe₂", "note": "Its reservoir is a metal that HSE06 suits poorly. At the charge 0 the same atoms were 0.3 eV lower as another defect, in HSE06, which isn't counted.", "HSE06": 4.29, "r²SCAN+rVV10": 4.67, "rev-vdW-DF2": 4.54}, {"member": "Ir_ad in MoTe₂", "note": "Its reservoir is a metal that HSE06 suits poorly. At the charge 0 the same atoms were 1.0 eV lower as another defect, in HSE06, which isn't counted.", "HSE06": 3.75, "r²SCAN+rVV10": 4.11, "rev-vdW-DF2": 4.02}, {"member": "Ir_ad in h-BN", "note": "Its reservoir is a metal that HSE06 suits poorly. At the charge 0, r²SCAN+rVV10 has another shape or spin than HSE06, and rev-vdW-DF2 starts from that.", "HSE06": 5.85, "r²SCAN+rVV10": 6.5, "rev-vdW-DF2": 6.68}, {"member": "Ir_ad in HfS₂", "note": "Its reservoir is a metal that HSE06 suits poorly.", "HSE06": 2.28, "r²SCAN+rVV10": 2.69, "rev-vdW-DF2": 2.47}], "agreement": {"margin": 0.1, "all methods": {"on_each_member's_sign": {"agree": 7, "disagree": 0}, "on_each_pair's_order": {"agree": 20, "disagree": 0, "too_close_to_tell": 1}}, "r²SCAN+rVV10 against HSE06": {"on_each_member's_sign": {"agree": 7, "disagree": 0}, "on_each_pair's_order": {"agree": 20, "disagree": 0, "too_close_to_tell": 1}, "mean_difference": 0.419, "mean_absolute_difference_as_percent_of_the_mean_size": 10.0, "mean_absolute_difference_in_changes_between_members_as_percent_of_their_mean_size": 9.1}, "rev-vdW-DF2 against HSE06": {"on_each_member's_sign": {"agree": 7, "disagree": 0}, "on_each_pair's_order": {"agree": 20, "disagree": 0, "too_close_to_tell": 1}, "mean_difference": 0.319, "mean_absolute_difference_as_percent_of_the_mean_size": 7.6, "mean_absolute_difference_in_changes_between_members_as_percent_of_their_mean_size": 16.4}}}, {"quantity": "the (+1/0) level, in eV above the middle of each method's own gap", "methods_and_checks": ["Plane-wave DFT, of single defects or pairs in free-standing monolayers, in cells of 72 to 252 sites at Γ, with no spin–orbit coupling. Each charge's lowest shape and spin was searched for, and charged cells are corrected to a lone defect. HSE06, r²SCAN+rVV10 and rev-vdW-DF2 are relaxed on their own lattices. The screened hybrid, whose exact exchange follows the sheet's screening, is a single point on HSE06's structure. X_Y is X on a site of Y, v a vacancy, ad an adatom and i an interstitial. The levels missed their lab check, by about 15% of the gap against 12 that were measured on substrates, and ordered those no better than chance. HSE06's type of doping was right in 24 of 26 cases. No formation energy was checked against a measurement."], "members": [{"member": "Ir_ad in MoS₂", "note": "HSE06's gap is 2.22 eV.", "HSE06": -0.58, "screened hybrid": -0.64, "r²SCAN+rVV10": -0.68, "rev-vdW-DF2": -0.81}, {"member": "Ir_ad in WS₂", "note": "HSE06's gap is 2.36 eV.", "HSE06": -0.73, "screened hybrid": -0.77, "r²SCAN+rVV10": -0.8, "rev-vdW-DF2": -0.93}, {"member": "Ir_ad in WSe₂", "note": "HSE06's gap is 2.08 eV. At the charge 0 the same atoms were 0.6 eV lower as another defect, in HSE06, which isn't counted.", "HSE06": -0.77, "screened hybrid": -0.77, "r²SCAN+rVV10": -0.78, "rev-vdW-DF2": -0.87}, {"member": "Ir_ad in MoSe₂", "note": "HSE06's gap is 1.98 eV. At the charge 0 the same atoms were 0.3 eV lower as another defect, in HSE06, which isn't counted.", "HSE06": -0.62, "screened hybrid": -0.63, "r²SCAN+rVV10": -0.64, "rev-vdW-DF2": -0.76}, {"member": "Ir_ad in MoTe₂", "note": "HSE06's gap is 1.57 eV. At the charge 0 the same atoms were 1.0 eV lower as another defect, in HSE06, which isn't counted.", "HSE06": -0.58, "screened hybrid": -0.55, "r²SCAN+rVV10": -0.57, "rev-vdW-DF2": -0.62}, {"member": "Ir_ad in h-BN", "note": "HSE06's gap is 5.67 eV. At the charge 0, r²SCAN+rVV10 has another shape or spin than HSE06, and rev-vdW-DF2 starts from that.", "HSE06": -2.02, "screened hybrid": -1.79, "r²SCAN+rVV10": -2.37, "rev-vdW-DF2": -1.97}, {"member": "Ir_ad in HfS₂", "note": "HSE06's gap is 2.18 eV. At the charge +1 the adatom has sunk in and pushed the atom under it towards the other face, nearly as a split interstitial, so this level may join two forms. At the charge +1, r²SCAN+rVV10 has another shape or spin than HSE06, and rev-vdW-DF2 starts from that.", "HSE06": -0.04, "screened hybrid": -0.14, "r²SCAN+rVV10": -0.2, "rev-vdW-DF2": -0.27}], "agreement": {"margin": 0.1, "all methods": {"on_each_member's_sign": {"agree": 6, "disagree": 0, "too_close_to_tell": 1}, "on_each_pair's_order": {"agree": 16, "disagree": 0, "too_close_to_tell": 5}}, "screened hybrid against HSE06": {"on_each_member's_sign": {"agree": 6, "disagree": 0, "too_close_to_tell": 1}, "on_each_pair's_order": {"agree": 17, "disagree": 0, "too_close_to_tell": 4}, "mean_difference": 0.00714, "mean_absolute_difference_as_percent_of_the_mean_size": 8.8, "mean_absolute_difference_in_changes_between_members_as_percent_of_their_mean_size": 18.7}, "r²SCAN+rVV10 against HSE06": {"on_each_member's_sign": {"agree": 6, "disagree": 0, "too_close_to_tell": 1}, "on_each_pair's_order": {"agree": 16, "disagree": 0, "too_close_to_tell": 5}, "mean_difference": -0.1, "mean_absolute_difference_as_percent_of_the_mean_size": 13.5, "mean_absolute_difference_in_changes_between_members_as_percent_of_their_mean_size": 22.6}, "rev-vdW-DF2 against HSE06": {"on_each_member's_sign": {"agree": 6, "disagree": 0, "too_close_to_tell": 1}, "on_each_pair's_order": {"agree": 16, "disagree": 0, "too_close_to_tell": 5}, "mean_difference": -0.127, "mean_absolute_difference_as_percent_of_the_mean_size": 18.5, "mean_absolute_difference_in_changes_between_members_as_percent_of_their_mean_size": 20.4}}}, {"quantity": "the (0/-1) level, in eV above the middle of each method's own gap", "methods_and_checks": ["Plane-wave DFT, of single defects or pairs in free-standing monolayers, in cells of 72 to 252 sites at Γ, with no spin–orbit coupling. Each charge's lowest shape and spin was searched for, and charged cells are corrected to a lone defect. HSE06, r²SCAN+rVV10 and rev-vdW-DF2 are relaxed on their own lattices. The screened hybrid, whose exact exchange follows the sheet's screening, is a single point on HSE06's structure. X_Y is X on a site of Y, v a vacancy, ad an adatom and i an interstitial. The levels missed their lab check, by about 15% of the gap against 12 that were measured on substrates, and ordered those no better than chance. HSE06's type of doping was right in 24 of 26 cases. No formation energy was checked against a measurement."], "members": [{"member": "Ir_ad in MoS₂", "note": "HSE06's gap is 2.22 eV.", "HSE06": 0.45, "screened hybrid": 0.38, "r²SCAN+rVV10": 0.31, "rev-vdW-DF2": 0.2}, {"member": "Ir_ad in WS₂", "note": "HSE06's gap is 2.36 eV.", "HSE06": 0.42, "screened hybrid": 0.36, "r²SCAN+rVV10": 0.3, "rev-vdW-DF2": 0.17}, {"member": "Ir_ad in WSe₂", "note": "HSE06's gap is 2.08 eV. At the charge 0 the same atoms were 0.6 eV lower as another defect, in HSE06, which isn't counted.", "HSE06": 0.32, "screened hybrid": 0.28, "r²SCAN+rVV10": 0.24, "rev-vdW-DF2": 0.11}, {"member": "Ir_ad in MoSe₂", "note": "HSE06's gap is 1.98 eV. At the charge 0 the same atoms were 0.3 eV lower as another defect, in HSE06, which isn't counted.", "HSE06": 0.34, "screened hybrid": 0.3, "r²SCAN+rVV10": 0.26, "rev-vdW-DF2": 0.13}, {"member": "Ir_ad in MoTe₂", "note": "HSE06's gap is 1.57 eV. At the charge 0 the same atoms were 1.0 eV lower as another defect, in HSE06, which isn't counted.", "HSE06": 0.16, "screened hybrid": 0.14, "r²SCAN+rVV10": 0.11, "rev-vdW-DF2": 0.05}, {"member": "Ir_ad in h-BN", "note": "HSE06's gap is 5.67 eV. At the charge 0, r²SCAN+rVV10 has another shape or spin than HSE06, and rev-vdW-DF2 starts from that.", "HSE06": 0.9, "screened hybrid": 1.21, "r²SCAN+rVV10": 0.49, "rev-vdW-DF2": 0.07}, {"member": "Ir_ad in HfS₂", "note": "HSE06's gap is 2.18 eV.", "HSE06": 0.4, "screened hybrid": 0.36, "r²SCAN+rVV10": 0.29, "rev-vdW-DF2": 0.18}], "agreement": {"margin": 0.1, "all methods": {"on_each_member's_sign": {"agree": 5, "disagree": 0, "too_close_to_tell": 2}, "on_each_pair's_order": {"agree": 3, "disagree": 2, "too_close_to_tell": 16}}, "screened hybrid against HSE06": {"on_each_member's_sign": {"agree": 7, "disagree": 0}, "on_each_pair's_order": {"agree": 11, "disagree": 0, "too_close_to_tell": 10}, "mean_difference": 0.00571, "mean_absolute_difference_as_percent_of_the_mean_size": 19.4, "mean_absolute_difference_in_changes_between_members_as_percent_of_their_mean_size": 47.7}, "r²SCAN+rVV10 against HSE06": {"on_each_member's_sign": {"agree": 7, "disagree": 0}, "on_each_pair's_order": {"agree": 11, "disagree": 0, "too_close_to_tell": 10}, "mean_difference": -0.141, "mean_absolute_difference_as_percent_of_the_mean_size": 33.1, "mean_absolute_difference_in_changes_between_members_as_percent_of_their_mean_size": 48.4}, "rev-vdW-DF2 against HSE06": {"on_each_member's_sign": {"agree": 5, "disagree": 0, "too_close_to_tell": 2}, "on_each_pair's_order": {"agree": 3, "disagree": 2, "too_close_to_tell": 16}, "mean_difference": -0.297, "mean_absolute_difference_as_percent_of_the_mean_size": 69.6, "mean_absolute_difference_in_changes_between_members_as_percent_of_their_mean_size": 89.1}}}]}